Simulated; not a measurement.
{"formula": "Fe8Ir", "space_group": "I4/mmm", "property": "orbital make-up of the electronic states", "method": {"name": "r²SCAN, with Löwdin's projections of the states", "program": "our DFT code", "known_error": "In our tests on 61 crystals, our DFT code and VASP agreed within 0.05 eV on a centre and 1 point on a share nine times in ten, but another choice of orbitals often changes a share by 10 to 60% of itself, and typically moves a centre by 0.1 eV, or by 0.3 for an early metal's d and 0.7 for a metal's p."}, "notes": ["Our DFT code projects the states on free atoms' orbitals, made orthogonal by Löwdin's method, and our own script averages over energy, so counts and shares are approximate.", "A shell's centre is the mean energy of the middle 80% of its filled states, over all its element's atoms, and its marks are the means around their 10% and 90% points. Its count includes its share of the bonds, so a formally empty shell has one too.", "Energies are from the Fermi level, and states are counted down to −12 eV. A shell may have gaps between its marks, so its centre is a mean and needn't be a level. Weight in a distant band can pull a mark far out, and the centre too.", "Densities of states are of both spins, and are converged to about 5%, except beside narrow peaks and in dips. Those at the Fermi level are averaged over about 0.1 eV, so beside a steep edge they take in its tail.", "The rest of the states lies in shells that aren't named, such as most elements' outer s, or in no orbital, as between the atoms. Most metals' empty p shells aren't projected on, so their neighbours' counts and shares take in part of that weight.", "These states are calculated without spin–orbit coupling, which would split Ir 5d.", "The remaining notes are on the crystal's structure and ground state.", "r²SCAN puts the magnetic metals Cr, Fe and Co too low in energy beside many of their compounds, so one that has been made can seem unstable, most of all where that element is among its competing phases.", "r²SCAN can give a metal moments that are too large, or that the real one lacks, and can choose the wrong order."], "values": {"filled_shells": {"Fe 3d": {"electrons_per_atom": 6.7, "centre_eV": -2.48, "lower_mark_eV": -4.6, "upper_mark_eV": -0.7}, "Ir 5d": {"electrons_per_atom": 8.1, "centre_eV": -3.35, "lower_mark_eV": -5.5, "upper_mark_eV": -0.9}}, "states_at_the_fermi_level_per_eV_per_atom": 0.67, "mean_states_per_eV_per_atom_in_ranges_from_the_fermi_level": {"−1.5 to 0 eV": 1.36, "−0.3 to 0 eV": 0.72, "0 to 0.3 eV": 0.49, "0 to 1.5 eV": 0.51}, "shares_at_the_fermi_level_percent": {"Fe 3d": 83, "Ir 5d": 8, "the rest": 9}, "states_at_the_fermi_level_per_eV_per_atom_of_its_element": {"Fe 3d": 0.63, "Ir 5d": 0.47}}, "structure": {"cell": {"a": 8.709, "c": 2.894}, "sites": [["Fe", "8h", 0.33, 0.33, 0], ["Fe", "8i", 0.3355, 0, 0], ["Ir", "2a", 0, 0, 0]], "relaxed_in": "r²SCAN", "starting_structure": "a calculated one from the Alexandria database"}, "ground_state": {"method": "r²SCAN", "program": "our DFT code", "energy_above_hull_meV_per_atom": 6, "magnetic_order": "ferromagnetic"}, "notes_on_the_results": {"notes": ["Within 1.5 eV of the Fermi level the density of states, per eV and atom and averaged over about 0.1 eV, is highest (1.80) at −1.25 eV. It stays above half of that from −2.58 to −0.38 eV, which reaches beyond those 1.5 eV. Within 1.5 eV of the Fermi level it is lowest (0.33) at +0.35 eV."]}, "run_times": {"this_property": ["Our DFT code, r²SCAN single point with density of states (9 atoms, 13×13×13 k-mesh, 24×24×24 k-mesh for the density of states, spin-polarised): 1.8 min on 16 vCPUs (AMD EPYC)."]}}